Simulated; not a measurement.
{"material": "amorphous Hf₀.₈Sr₀.₂O₁.₅₄N₀.₁₇ on GaN", "family": "amorphous insulators on GaN and silicon carbide", "design": {"channel": "GaN", "host": "Hf", "guest": "Sr", "share": 0.2, "nitrogen": 0.1}, "what": "one periodic stack of amorphous Hf₀.₈Sr₀.₂O₁.₅₄N₀.₁₇ and GaN(0001), with two interfaces", "formula": "Ga120Hf32Sr8H18N128O69", "method": "Quenched from the melt with the learned potential PET-MAD, and partly relaxed in r²SCAN with the channel's inner planes held. The barriers use this stack's line-up, HSE06 edges for the channel, and dielectric-dependent PBE0 edges for the vibrating glass. The channel is two mirrored halves, whose backs are capped with hydrogen and face each other across a gap.", "check_against_measurements": {"summary": "Barriers for holes were compared with 18 photoemission values from three groups, mostly of simple oxides on GaN. A change of insulator within one group's values was 0.63 eV off, against 1.03 eV for predicting no change, but among the metal oxides alone it was hardly better than predicting no change. Barriers for electrons failed the same check (1.6 eV off, no better than no change), and oxynitrides, the interface's own dipole and the other properties are unchecked.", "properties": {"barrier for holes": {"bar": "missed, with an error in a change of 0.63 eV, where 0.5 was allowed and predicting no change gives 1.03", "least_change_taken_as_resolved": "0.65 eV"}}, "failed": {"barrier for electrons": "an error in a change of 1.63 eV, against a bar of 0.50 and 1.60 for predicting no change"}}, "known_limit": "Against 12 measured cases on GaN and SiC, ten of this method's conduction edges were within about 0.8 eV, as often high as low. MgO's was about 3 eV too low, and that of an oxide of Al and Ti 1.5 eV too high. So a change in the barrier for electrons between insulators was no better than predicting none.", "caveats": ["By our own rule, a cell is partly crystallised if its cations' strongest Bragg peak is over half a perfect crystal's. Glassy ones have 0.15 to 0.4 of it, and some lie between.", "The hybrid's gaps of these glasses can miss those of real films by about 2 eV either way. Silica's is 9.9 eV against a measured 8.9 (Afanas'ev and Stesmans, 2000), and MgO's barriers on GaN are 2.3 eV for holes and 0.1 for electrons, against a measured 1.2 and 2.8 (Supardan and colleagues, 2019)."], "against_photoemission": "This very pair wasn't compared. In the check's HfO₂ on GaN, the barrier for holes is 0.31 eV above the median of 2 series of measurements (whose values span 1.3 eV). Nitrogen moves the valence edge, and this design may miss by another amount.", "quench_ps": 13.8, "partly_crystallised": false, "strongest_bragg_peak_of_the_cations": 0.272, "barriers_ev": {"electrons": 2.08, "holes": 0.083}, "r2scan_gap_at_one_k_point_ev": 1.037, "largest_force_left_ev_angstrom": 0.103, "structure_from_learned_potential": {"lattice_angstrom": [[9.567, 5.524, 0.0], [-9.567, 5.524, 0.0], [0.0, 0.0, 47.486]], "sites_fractional": [["Ga", 0.0033, 0.5023, 0.5925], ["Ga", 0.1703, 0.8335, 0.5917], ["Ga", 0.0079, 0.0052, 0.5921], ["Ga", 0.1735, 0.3375, 0.5905], ["Ga", 0.3354, 0.6672, 0.5922], ["Ga", 0.3383, 0.173, 0.5917], ["Ga", 0.5047, 0.4997, 0.5898], ["Ga", 0.6721, 0.8345, 0.5838], ["Ga", 0.5043, 0.0051, 0.5838], ["Ga", 0.6714, 0.3397, 0.5926], ["Ga", 0.8389, 0.6674, 0.5924], ["Ga", 0.8421, 0.1726, 0.592], ["N", 0.1713, 0.6687, 0.5781], ["N", 0.3357, 0.002, 0.5777], ["N", 0.1699, 0.1696, 0.577], ["N", 0.3389, 0.505, 0.5768], ["N", 0.5036, 0.8357, 0.5777], ["N", 0.5053, 0.3342, 0.5769], ["N", 0.6738, 0.669, 0.577], ["N", 0.8387, 0.0028, 0.5779], ["N", 0.673, 0.1709, 0.5782], ["N", 0.8386, 0.5034, 0.5774], ["N", 0.0043, 0.8364, 0.5781], ["N", 0.0062, 0.3383, 0.5772], ["Ga", 0.1663, 0.6662, 0.5368], ["Ga", 0.3311, 0.0002, 0.5357], ["Ga", 0.167, 0.1673, 0.5363], ["Ga", 0.3334, 0.5001, 0.5362], ["Ga", 0.4984, 0.8316, 0.5348], ["Ga", 0.5007, 0.3329, 0.5362], ["Ga", 0.668, 0.6647, 0.5354], ["Ga", 0.8367, 0.0027, 0.5358], ["Ga", 0.6699, 0.17, 0.5359], ["Ga", 0.8346, 0.5007, 0.5367], ["Ga", 0.0001, 0.8334, 0.5369], ["Ga", 0.0018, 0.3352, 0.5365], ["N", 0.0, 0.5, 0.5227], ["N", 0.1667, 0.8333, 0.5227], ["N", 0.0, 0.0, 0.5227], ["N", 0.1667, 0.3333, 0.5227], ["N", 0.3333, 0.6667, 0.5227], ["N", 0.3333, 0.1667, 0.5227], ["N", 0.5, 0.5, 0.5227], ["N", 0.6667, 0.8333, 0.5227], ["N", 0.5, 0.0, 0.5227], ["N", 0.6667, 0.3333, 0.5227], ["N", 0.8333, 0.6667, 0.5227], ["N", 0.8333, 0.1667, 0.5227], ["Ga", 0.0, 0.5, 0.4815], ["Ga", 0.1667, 0.8333, 0.4815], ["Ga", 0.0, 0.0, 0.4815], ["Ga", 0.1667, 0.3333, 0.4815], ["Ga", 0.3333, 0.6667, 0.4815], ["Ga", 0.3333, 0.1667, 0.4815], ["Ga", 0.5, 0.5, 0.4815], ["Ga", 0.6667, 0.8333, 0.4815], ["Ga", 0.5, 0.0, 0.4815], ["Ga", 0.6667, 0.3333, 0.4815], ["Ga", 0.8333, 0.6667, 0.4815], ["Ga", 0.8333, 0.1667, 0.4815], ["N", 0.1667, 0.6667, 0.468], ["N", 0.3333, 1.0, 0.468], ["N", 0.1667, 0.1667, 0.468], ["N", 0.3333, 0.5, 0.468], ["N", 0.5, 0.8333, 0.468], ["N", 0.5, 0.3333, 0.468], ["N", 0.6667, 0.6667, 0.468], ["N", 0.8333, 1.0, 0.468], ["N", 0.6667, 0.1667, 0.468], ["N", 0.8333, 0.5, 0.468], ["N", 0.0, 0.8333, 0.468], ["N", 1.0, 0.3333, 0.468], ["Ga", 0.1667, 0.6667, 0.4268], ["Ga", 0.3333, 1.0, 0.4268], ["Ga", 0.1667, 0.1667, 0.4268], ["Ga", 0.3333, 0.5, 0.4268], ["Ga", 0.5, 0.8333, 0.4268], ["Ga", 0.5, 0.3333, 0.4268], ["Ga", 0.6667, 0.6667, 0.4268], ["Ga", 0.8333, 1.0, 0.4268], ["Ga", 0.6667, 0.1667, 0.4268], ["Ga", 0.8333, 0.5, 0.4268], ["Ga", 0.0, 0.8333, 0.4268], ["Ga", 1.0, 0.3333, 0.4268], ["N", 0.0, 0.5, 0.4133], ["N", 0.1667, 0.8333, 0.4133], ["N", 0.0, 0.0, 0.4133], ["N", 0.1667, 0.3333, 0.4133], ["N", 0.3333, 0.6667, 0.4133], ["N", 0.3333, 0.1667, 0.4133], ["N", 0.5, 0.5, 0.4133], ["N", 0.6667, 0.8333, 0.4133], ["N", 0.5, 0.0, 0.4133], ["N", 0.6667, 0.3333, 0.4133], ["N", 0.8333, 0.6667, 0.4133], ["N", 0.8333, 0.1667, 0.4133], ["Ga", 0.0, 0.5, 0.3721], ["Ga", 0.1667, 0.8333, 0.3721], ["Ga", 0.0, 0.0, 0.3721], ["Ga", 0.1667, 0.3333, 0.3721], ["Ga", 0.3333, 0.6667, 0.3721], ["Ga", 0.3333, 0.1667, 0.3721], ["Ga", 0.5, 0.5, 0.3721], ["Ga", 0.6667, 0.8333, 0.3721], ["Ga", 0.5, 0.0, 0.3721], ["Ga", 0.6667, 0.3333, 0.3721], ["Ga", 0.8333, 0.6667, 0.3721], ["Ga", 0.8333, 0.1667, 0.3721], ["N", 0.1667, 0.6667, 0.3586], ["N", 0.3333, 1.0, 0.3586], ["N", 0.1667, 0.1667, 0.3586], ["N", 0.3333, 0.5, 0.3586], ["N", 0.5, 0.8333, 0.3586], ["N", 0.5, 0.3333, 0.3586], ["N", 0.6667, 0.6667, 0.3586], ["N", 0.8333, 1.0, 0.3586], ["N", 0.6667, 0.1667, 0.3586], ["N", 0.8333, 0.5, 0.3586], ["N", 0.0, 0.8333, 0.3586], ["N", 1.0, 0.3333, 0.3586], ["H", 0.3333, 1.0, 0.3371], ["H", 0.1667, 0.1667, 0.3371], ["H", 0.3333, 0.5, 0.3371], ["H", 0.5, 0.8333, 0.3371], ["H", 0.6667, 0.6667, 0.3371], ["H", 0.6667, 0.1667, 0.3371], ["H", 0.8333, 0.5, 0.3371], ["H", 0.0, 0.8333, 0.3371], ["H", 1.0, 0.3333, 0.3371], ["Ga", 0.9916, 0.4968, 0.9983], ["Ga", 0.1552, 0.8265, 0.9984], ["Ga", 0.9911, 0.9942, 0.9995], ["Ga", 0.1613, 0.3328, 0.0007], ["Ga", 0.3252, 0.667, 0.998], ["Ga", 0.3294, 0.1634, 0.0087], ["Ga", 0.4944, 0.5008, 0.9999], ["Ga", 0.6653, 0.833, 0.9991], ["Ga", 0.4928, 0.9943, 0.9977], ["Ga", 0.6624, 0.3289, 0.0006], ["Ga", 0.8207, 0.6605, 0.999], ["Ga", 0.829, 0.1613, 0.0007], ["N", 0.1592, 0.6637, 0.0128], ["N", 0.3243, 0.993, 0.0133], ["N", 0.1619, 0.1647, 0.0134], ["N", 0.3284, 0.5013, 0.0129], ["N", 0.4931, 0.8298, 0.0124], ["N", 0.4964, 0.3324, 0.0138], ["N", 0.66, 0.6631, 0.014], ["N", 0.8319, 0.0001, 0.0149], ["N", 0.659, 0.16, 0.0127], ["N", 0.8269, 0.4967, 0.0135], ["N", 0.991, 0.8275, 0.0125], ["N", 0.9942, 0.3318, 0.0135], ["Ga", 0.166, 0.6659, 0.054], ["Ga", 0.3325, 0.9963, 0.0553], ["Ga", 0.1636, 0.1663, 0.0556], ["Ga", 0.3333, 0.5013, 0.0543], ["Ga", 0.4993, 0.8324, 0.0537], ["Ga", 0.5021, 0.3358, 0.0557], ["Ga", 0.6668, 0.6671, 0.0546], ["Ga", 0.8329, 0.9999, 0.0551], ["Ga", 0.6656, 0.1652, 0.0543], ["Ga", 0.8336, 0.5005, 0.0544], ["Ga", 0.9987, 0.8322, 0.054], ["Ga", 0.9987, 0.3335, 0.0545], ["N", 0.0, 0.5, 0.0682], ["N", 0.1667, 0.8333, 0.0682], ["N", 0.0, 0.0, 0.0682], ["N", 0.1667, 0.3333, 0.0682], ["N", 0.3333, 0.6667, 0.0682], ["N", 0.3333, 0.1667, 0.0682], ["N", 0.5, 0.5, 0.0682], ["N", 0.6667, 0.8333, 0.0682], ["N", 0.5, 0.0, 0.0682], ["N", 0.6667, 0.3333, 0.0682], ["N", 0.8333, 0.6667, 0.0682], ["N", 0.8333, 0.1667, 0.0682], ["Ga", 0.0, 0.5, 0.1094], ["Ga", 0.1667, 0.8333, 0.1094], ["Ga", 0.0, 0.0, 0.1094], ["Ga", 0.1667, 0.3333, 0.1094], ["Ga", 0.3333, 0.6667, 0.1094], ["Ga", 0.3333, 0.1667, 0.1094], ["Ga", 0.5, 0.5, 0.1094], ["Ga", 0.6667, 0.8333, 0.1094], ["Ga", 0.5, 0.0, 0.1094], ["Ga", 0.6667, 0.3333, 0.1094], ["Ga", 0.8333, 0.6667, 0.1094], ["Ga", 0.8333, 0.1667, 0.1094], ["N", 0.1667, 0.6667, 0.1229], ["N", 0.3333, 1.0, 0.1229], ["N", 0.1667, 0.1667, 0.1229], ["N", 0.3333, 0.5, 0.1229], ["N", 0.5, 0.8333, 0.1229], ["N", 0.5, 0.3333, 0.1229], ["N", 0.6667, 0.6667, 0.1229], ["N", 0.8333, 1.0, 0.1229], ["N", 0.6667, 0.1667, 0.1229], ["N", 0.8333, 0.5, 0.1229], ["N", 0.0, 0.8333, 0.1229], ["N", 1.0, 0.3333, 0.1229], ["Ga", 0.1667, 0.6667, 0.1641], ["Ga", 0.3333, 1.0, 0.1641], ["Ga", 0.1667, 0.1667, 0.1641], ["Ga", 0.3333, 0.5, 0.1641], ["Ga", 0.5, 0.8333, 0.1641], ["Ga", 0.5, 0.3333, 0.1641], ["Ga", 0.6667, 0.6667, 0.1641], ["Ga", 0.8333, 1.0, 0.1641], ["Ga", 0.6667, 0.1667, 0.1641], ["Ga", 0.8333, 0.5, 0.1641], ["Ga", 0.0, 0.8333, 0.1641], ["Ga", 1.0, 0.3333, 0.1641], ["N", 0.0, 0.5, 0.1776], ["N", 0.1667, 0.8333, 0.1776], ["N", 0.0, 0.0, 0.1776], ["N", 0.1667, 0.3333, 0.1776], ["N", 0.3333, 0.6667, 0.1776], ["N", 0.3333, 0.1667, 0.1776], ["N", 0.5, 0.5, 0.1776], ["N", 0.6667, 0.8333, 0.1776], ["N", 0.5, 0.0, 0.1776], ["N", 0.6667, 0.3333, 0.1776], ["N", 0.8333, 0.6667, 0.1776], ["N", 0.8333, 0.1667, 0.1776], ["Ga", 0.0, 0.5, 0.2188], ["Ga", 0.1667, 0.8333, 0.2188], ["Ga", 0.0, 0.0, 0.2188], ["Ga", 0.1667, 0.3333, 0.2188], ["Ga", 0.3333, 0.6667, 0.2188], ["Ga", 0.3333, 0.1667, 0.2188], ["Ga", 0.5, 0.5, 0.2188], ["Ga", 0.6667, 0.8333, 0.2188], ["Ga", 0.5, 0.0, 0.2188], ["Ga", 0.6667, 0.3333, 0.2188], ["Ga", 0.8333, 0.6667, 0.2188], ["Ga", 0.8333, 0.1667, 0.2188], ["N", 0.1667, 0.6667, 0.2323], ["N", 0.3333, 1.0, 0.2323], ["N", 0.1667, 0.1667, 0.2323], ["N", 0.3333, 0.5, 0.2323], ["N", 0.5, 0.8333, 0.2323], ["N", 0.5, 0.3333, 0.2323], ["N", 0.6667, 0.6667, 0.2323], ["N", 0.8333, 1.0, 0.2323], ["N", 0.6667, 0.1667, 0.2323], ["N", 0.8333, 0.5, 0.2323], ["N", 0.0, 0.8333, 0.2323], ["N", 1.0, 0.3333, 0.2323], ["H", 0.3333, 1.0, 0.2537], ["H", 0.1667, 0.1667, 0.2537], ["H", 0.3333, 0.5, 0.2537], ["H", 0.5, 0.8333, 0.2537], ["H", 0.6667, 0.6667, 0.2537], ["H", 0.6667, 0.1667, 0.2537], ["H", 0.8333, 0.5, 0.2537], ["H", 0.0, 0.8333, 0.2537], ["H", 1.0, 0.3333, 0.2537], ["O", 0.6922, 0.087, 0.8021], ["Hf", 0.5166, 0.559, 0.766], ["O", 0.0717, 0.2262, 0.6796], ["O", 0.1942, 0.3512, 0.6297], ["O", 0.5034, 0.4019, 0.7856], ["N", 0.3659, 0.5388, 0.8504], ["O", 0.6482, 0.9574, 0.6929], ["Hf", 0.8068, 0.3019, 0.9366], ["O", 0.0035, 0.4969, 0.6315], ["Hf", 0.6759, 0.8418, 0.7173], ["N", 0.647, 0.7313, 0.7933], ["N", 0.6967, 0.8546, 0.9616], ["Hf", 0.8455, 0.0044, 0.9395], ["O", 0.8418, 0.3941, 0.7485], ["N", 0.9806, 0.4894, 0.9582], ["N", 0.1879, 0.5366, 0.7338], ["O", 0.656, 0.3218, 0.9613], ["Hf", 0.3102, 0.8636, 0.9319], ["O", 0.0494, 0.2117, 0.841], ["Hf", 0.3873, 0.9347, 0.8313], ["Sr", 0.7054, 0.1846, 0.7124], ["O", 0.2027, 0.4986, 0.6756], ["O", 0.9892, 0.6827, 0.6798], ["Hf", 0.6269, 0.9981, 0.8829], ["O", 0.5086, 0.0864, 0.8602], ["Hf", 0.777, 0.7688, 0.8842], ["Sr", 0.5128, 0.7037, 0.9327], ["O", 0.332, 0.1778, 0.6291], ["Sr", 0.2106, 0.1694, 0.9349], ["O", 0.271, 0.9945, 0.9084], ["O", 0.3631, 0.5613, 0.7889], ["Hf", 0.2492, 0.6105, 0.8739], ["O", 0.3844, 0.4314, 0.732], ["O", 0.6579, 0.621, 0.732], ["O", 0.7954, 0.4705, 0.9158], ["O", 0.8557, 0.3724, 0.8193], ["O", 0.3882, 0.0525, 0.7989], ["O", 0.2594, 0.8437, 0.749], ["O", 0.674, 0.7103, 0.8465], ["O", 0.427, 0.835, 0.9026], ["Sr", 0.2368, 0.7267, 0.672], ["Hf", 0.6484, 0.9152, 0.7802], ["Hf", 0.8295, 0.4902, 0.657], ["O", 0.8028, 0.6277, 0.9598], ["O", 0.3557, 0.6783, 0.6308], ["O", 0.8742, 0.976, 0.7942], ["Sr", 0.638, 0.2847, 0.7844], ["O", 0.8836, 0.9005, 0.7284], ["Hf", 0.6159, 0.4508, 0.9364], ["O", 0.9449, 0.781, 0.9065], ["O", 0.0064, 0.0124, 0.9613], ["O", 0.4954, 0.1556, 0.7423], ["O", 0.5145, 0.5194, 0.6272], ["O", 0.2975, 0.6621, 0.9576], ["Hf", 0.0278, 0.8396, 0.6522], ["Hf", 0.0673, 0.273, 0.8812], ["O", 0.7998, 0.1503, 0.8611], ["O", 0.0274, 0.0066, 0.6309], ["Hf", 0.146, 0.4733, 0.9392], ["Hf", 0.5359, 0.4846, 0.701], ["O", 0.1672, 0.3392, 0.9619], ["Hf", 0.3178, 0.0364, 0.7599], ["O", 0.4976, 0.3375, 0.8576], ["O", 0.034, 0.2497, 0.7335], ["O", 0.9764, 0.3511, 0.9115], ["O", 0.1331, 0.805, 0.9588], ["O", 0.5151, 0.8572, 0.8487], ["O", 0.4402, 0.8263, 0.7981], ["Hf", 0.9725, 0.0665, 0.7547], ["O", 0.5278, 0.6408, 0.683], ["Sr", 0.7497, 0.3588, 0.8686], ["O", 0.6962, 0.361, 0.6298], ["Sr", 0.8925, 0.6414, 0.7292], ["O", 0.697, 0.4646, 0.6896], ["N", 0.7263, 0.9005, 0.9009], ["O", 0.8757, 0.1823, 0.6289], ["Sr", 0.2559, 0.3134, 0.8095], ["N", 0.1135, 0.5822, 0.787], ["O", 0.172, 0.8293, 0.6307], ["Hf", 0.0096, 0.5767, 0.8225], ["O", 0.8573, 0.6723, 0.6312], ["O", 0.0102, 0.2565, 0.7862], ["O", 0.4618, 0.3001, 0.9133], ["O", 0.9137, 0.6809, 0.8035], ["O", 0.8323, 0.1632, 0.9607], ["Hf", 0.8806, 0.1992, 0.8213], ["O", 0.2117, 0.7455, 0.8447], ["Hf", 0.3751, 0.1474, 0.8774], ["Hf", 0.4946, 0.6936, 0.8245], ["O", 0.6725, 0.16, 0.9093], ["O", 0.9384, 0.6252, 0.8591], ["O", 0.1379, 0.6909, 0.9058], ["O", 0.5173, 0.7719, 0.7469], ["O", 0.1615, 0.0857, 0.762], ["Hf", 0.9637, 0.6488, 0.9364], ["O", 0.2418, 0.9871, 0.8517], ["O", 0.9417, 0.8678, 0.8547], ["O", 0.0056, 0.123, 0.9087], ["O", 0.0755, 0.4683, 0.8574], ["N", 0.2612, 0.4762, 0.9034], ["Hf", 0.0066, 0.3295, 0.6538], ["O", 0.4433, 0.9768, 0.9606], ["O", 0.4966, 0.4909, 0.9612], ["O", 0.8771, 0.3585, 0.6783], ["O", 0.1562, 0.9972, 0.6775], ["O", 0.2481, 0.2429, 0.8796], ["Hf", 0.2018, 0.3865, 0.7104], ["Hf", 0.0811, 0.8102, 0.8732], ["Hf", 0.8347, 0.7955, 0.8162], ["O", 0.6095, 0.5829, 0.9022], ["Hf", 0.0194, 0.4091, 0.76], ["O", 0.3494, 0.3566, 0.6786], ["Hf", 0.1969, 0.1678, 0.6568], ["Hf", 0.4217, 0.4422, 0.8802], ["O", 0.7524, 0.0197, 0.7463], ["Hf", 0.2913, 0.6887, 0.7638], ["Hf", 0.3788, 0.5306, 0.6506]]}, "structure_after_r2scan": {"lattice_angstrom": [[9.567, 5.524, 0.0], [-9.567, 5.524, 0.0], [0.0, 0.0, 47.486]], "sites_fractional": [["Ga", 0.0036, 0.5023, 0.5926], ["Ga", 0.1709, 0.8336, 0.5921], ["Ga", 0.0082, 0.0051, 0.5923], ["Ga", 0.1733, 0.337, 0.5906], ["Ga", 0.3353, 0.667, 0.5924], ["Ga", 0.3386, 0.1731, 0.5919], ["Ga", 0.5045, 0.4997, 0.5899], ["Ga", 0.6724, 0.8345, 0.5845], ["Ga", 0.5047, 0.0054, 0.5845], ["Ga", 0.6718, 0.3402, 0.5928], ["Ga", 0.8394, 0.6678, 0.5924], ["Ga", 0.8422, 0.1724, 0.5921], ["N", 0.1715, 0.6689, 0.578], ["N", 0.3361, 0.002, 0.5777], ["N", 0.1702, 0.1695, 0.5771], ["N", 0.3387, 0.5049, 0.5768], ["N", 0.504, 0.8359, 0.5777], ["N", 0.5056, 0.3344, 0.5769], ["N", 0.6742, 0.6692, 0.577], ["N", 0.839, 0.0027, 0.5779], ["N", 0.6733, 0.1712, 0.5782], ["N", 0.8392, 0.5038, 0.5774], ["N", 0.0053, 0.8367, 0.5781], ["N", 0.0064, 0.3384, 0.5772], ["Ga", 0.1663, 0.6662, 0.537], ["Ga", 0.3311, 0.0002, 0.536], ["Ga", 0.1671, 0.1674, 0.5365], ["Ga", 0.3333, 0.5, 0.5363], ["Ga", 0.4986, 0.8318, 0.5351], ["Ga", 0.5008, 0.3329, 0.5364], ["Ga", 0.6681, 0.6649, 0.5357], ["Ga", 0.8367, 0.0026, 0.5361], ["Ga", 0.6699, 0.1701, 0.5362], ["Ga", 0.8347, 0.5008, 0.5369], ["Ga", 0.0003, 0.8335, 0.5371], ["Ga", 0.0019, 0.3354, 0.5367], ["N", 0.0, 0.5, 0.5227], ["N", 0.1667, 0.8333, 0.5227], ["N", 0.0, 0.0, 0.5227], ["N", 0.1667, 0.3333, 0.5227], ["N", 0.3333, 0.6667, 0.5227], ["N", 0.3333, 0.1667, 0.5227], ["N", 0.5, 0.5, 0.5227], ["N", 0.6667, 0.8333, 0.5227], ["N", 0.5, 0.0, 0.5227], ["N", 0.6667, 0.3333, 0.5227], ["N", 0.8333, 0.6667, 0.5227], ["N", 0.8333, 0.1667, 0.5227], ["Ga", 0.0, 0.5, 0.4815], ["Ga", 0.1667, 0.8333, 0.4815], ["Ga", 0.0, 0.0, 0.4815], ["Ga", 0.1667, 0.3333, 0.4815], ["Ga", 0.3333, 0.6667, 0.4815], ["Ga", 0.3333, 0.1667, 0.4815], ["Ga", 0.5, 0.5, 0.4815], ["Ga", 0.6667, 0.8333, 0.4815], ["Ga", 0.5, 0.0, 0.4815], ["Ga", 0.6667, 0.3333, 0.4815], ["Ga", 0.8333, 0.6667, 0.4815], ["Ga", 0.8333, 0.1667, 0.4815], ["N", 0.1667, 0.6667, 0.468], ["N", 0.3333, 1.0, 0.468], ["N", 0.1667, 0.1667, 0.468], ["N", 0.3333, 0.5, 0.468], ["N", 0.5, 0.8333, 0.468], ["N", 0.5, 0.3333, 0.468], ["N", 0.6667, 0.6667, 0.468], ["N", 0.8333, 1.0, 0.468], ["N", 0.6667, 0.1667, 0.468], ["N", 0.8333, 0.5, 0.468], ["N", 0.0, 0.8333, 0.468], ["N", 1.0, 0.3333, 0.468], ["Ga", 0.1667, 0.6667, 0.4268], ["Ga", 0.3333, 1.0, 0.4268], ["Ga", 0.1667, 0.1667, 0.4268], ["Ga", 0.3333, 0.5, 0.4268], ["Ga", 0.5, 0.8333, 0.4268], ["Ga", 0.5, 0.3333, 0.4268], ["Ga", 0.6667, 0.6667, 0.4268], ["Ga", 0.8333, 1.0, 0.4268], ["Ga", 0.6667, 0.1667, 0.4268], ["Ga", 0.8333, 0.5, 0.4268], ["Ga", 0.0, 0.8333, 0.4268], ["Ga", 1.0, 0.3333, 0.4268], ["N", 0.0, 0.5, 0.4133], ["N", 0.1667, 0.8333, 0.4133], ["N", 0.0, 0.0, 0.4133], ["N", 0.1667, 0.3333, 0.4133], ["N", 0.3333, 0.6667, 0.4133], ["N", 0.3333, 0.1667, 0.4133], ["N", 0.5, 0.5, 0.4133], ["N", 0.6667, 0.8333, 0.4133], ["N", 0.5, 0.0, 0.4133], ["N", 0.6667, 0.3333, 0.4133], ["N", 0.8333, 0.6667, 0.4133], ["N", 0.8333, 0.1667, 0.4133], ["Ga", 0.0, 0.5, 0.3721], ["Ga", 0.1667, 0.8333, 0.3721], ["Ga", 0.0, 0.0, 0.3721], ["Ga", 0.1667, 0.3333, 0.3721], ["Ga", 0.3333, 0.6667, 0.3721], ["Ga", 0.3333, 0.1667, 0.3721], ["Ga", 0.5, 0.5, 0.3721], ["Ga", 0.6667, 0.8333, 0.3721], ["Ga", 0.5, 0.0, 0.3721], ["Ga", 0.6667, 0.3333, 0.3721], ["Ga", 0.8333, 0.6667, 0.3721], ["Ga", 0.8333, 0.1667, 0.3721], ["N", 0.1667, 0.6667, 0.3586], ["N", 0.3333, 1.0, 0.3586], ["N", 0.1667, 0.1667, 0.3586], ["N", 0.3333, 0.5, 0.3586], ["N", 0.5, 0.8333, 0.3586], ["N", 0.5, 0.3333, 0.3586], ["N", 0.6667, 0.6667, 0.3586], ["N", 0.8333, 1.0, 0.3586], ["N", 0.6667, 0.1667, 0.3586], ["N", 0.8333, 0.5, 0.3586], ["N", 0.0, 0.8333, 0.3586], ["N", 1.0, 0.3333, 0.3586], ["H", 0.3333, 1.0, 0.3371], ["H", 0.1667, 0.1667, 0.3371], ["H", 0.3333, 0.5, 0.3371], ["H", 0.5, 0.8333, 0.3371], ["H", 0.6667, 0.6667, 0.3371], ["H", 0.6667, 0.1667, 0.3371], ["H", 0.8333, 0.5, 0.3371], ["H", 0.0, 0.8333, 0.3371], ["H", 1.0, 0.3333, 0.3371], ["Ga", 0.9928, 0.4969, 0.9982], ["Ga", 0.156, 0.8261, 0.9984], ["Ga", 0.9918, 0.9943, 0.9994], ["Ga", 0.1621, 0.333, 0.0006], ["Ga", 0.3259, 0.6667, 0.9979], ["Ga", 0.3306, 0.1639, 0.0085], ["Ga", 0.4957, 0.5012, 0.9999], ["Ga", 0.6657, 0.8331, 0.999], ["Ga", 0.4937, 0.994, 0.9977], ["Ga", 0.6635, 0.3292, 0.0004], ["Ga", 0.8219, 0.6604, 0.9988], ["Ga", 0.8303, 0.162, 0.0008], ["N", 0.1605, 0.6641, 0.0129], ["N", 0.3249, 0.9932, 0.0132], ["N", 0.1627, 0.1649, 0.0135], ["N", 0.3294, 0.5014, 0.013], ["N", 0.4935, 0.8296, 0.0126], ["N", 0.4977, 0.3328, 0.0138], ["N", 0.6614, 0.6634, 0.014], ["N", 0.8328, 0.0004, 0.0149], ["N", 0.66, 0.1604, 0.0128], ["N", 0.8278, 0.4967, 0.0136], ["N", 0.992, 0.8276, 0.0125], ["N", 0.9954, 0.332, 0.0136], ["Ga", 0.166, 0.6658, 0.0539], ["Ga", 0.3324, 0.9961, 0.055], ["Ga", 0.1636, 0.1664, 0.0553], ["Ga", 0.3333, 0.5015, 0.0541], ["Ga", 0.4992, 0.8322, 0.0536], ["Ga", 0.5024, 0.336, 0.0555], ["Ga", 0.667, 0.6672, 0.0544], ["Ga", 0.833, 0.9999, 0.0549], ["Ga", 0.6657, 0.1652, 0.0541], ["Ga", 0.8337, 0.5005, 0.0542], ["Ga", 0.9986, 0.832, 0.0538], ["Ga", 0.9988, 0.3336, 0.0544], ["N", 0.0, 0.5, 0.0682], ["N", 0.1667, 0.8333, 0.0682], ["N", 0.0, 0.0, 0.0682], ["N", 0.1667, 0.3333, 0.0682], ["N", 0.3333, 0.6667, 0.0682], ["N", 0.3333, 0.1667, 0.0682], ["N", 0.5, 0.5, 0.0682], ["N", 0.6667, 0.8333, 0.0682], ["N", 0.5, 0.0, 0.0682], ["N", 0.6667, 0.3333, 0.0682], ["N", 0.8333, 0.6667, 0.0682], ["N", 0.8333, 0.1667, 0.0682], ["Ga", 0.0, 0.5, 0.1094], ["Ga", 0.1667, 0.8333, 0.1094], ["Ga", 0.0, 0.0, 0.1094], ["Ga", 0.1667, 0.3333, 0.1094], ["Ga", 0.3333, 0.6667, 0.1094], ["Ga", 0.3333, 0.1667, 0.1094], ["Ga", 0.5, 0.5, 0.1094], ["Ga", 0.6667, 0.8333, 0.1094], ["Ga", 0.5, 0.0, 0.1094], ["Ga", 0.6667, 0.3333, 0.1094], ["Ga", 0.8333, 0.6667, 0.1094], ["Ga", 0.8333, 0.1667, 0.1094], ["N", 0.1667, 0.6667, 0.1229], ["N", 0.3333, 1.0, 0.1229], ["N", 0.1667, 0.1667, 0.1229], ["N", 0.3333, 0.5, 0.1229], ["N", 0.5, 0.8333, 0.1229], ["N", 0.5, 0.3333, 0.1229], ["N", 0.6667, 0.6667, 0.1229], ["N", 0.8333, 1.0, 0.1229], ["N", 0.6667, 0.1667, 0.1229], ["N", 0.8333, 0.5, 0.1229], ["N", 0.0, 0.8333, 0.1229], ["N", 1.0, 0.3333, 0.1229], ["Ga", 0.1667, 0.6667, 0.1641], ["Ga", 0.3333, 1.0, 0.1641], ["Ga", 0.1667, 0.1667, 0.1641], ["Ga", 0.3333, 0.5, 0.1641], ["Ga", 0.5, 0.8333, 0.1641], ["Ga", 0.5, 0.3333, 0.1641], ["Ga", 0.6667, 0.6667, 0.1641], ["Ga", 0.8333, 1.0, 0.1641], ["Ga", 0.6667, 0.1667, 0.1641], ["Ga", 0.8333, 0.5, 0.1641], ["Ga", 0.0, 0.8333, 0.1641], ["Ga", 1.0, 0.3333, 0.1641], ["N", 0.0, 0.5, 0.1776], ["N", 0.1667, 0.8333, 0.1776], ["N", 0.0, 0.0, 0.1776], ["N", 0.1667, 0.3333, 0.1776], ["N", 0.3333, 0.6667, 0.1776], ["N", 0.3333, 0.1667, 0.1776], ["N", 0.5, 0.5, 0.1776], ["N", 0.6667, 0.8333, 0.1776], ["N", 0.5, 0.0, 0.1776], ["N", 0.6667, 0.3333, 0.1776], ["N", 0.8333, 0.6667, 0.1776], ["N", 0.8333, 0.1667, 0.1776], ["Ga", 0.0, 0.5, 0.2188], ["Ga", 0.1667, 0.8333, 0.2188], ["Ga", 0.0, 0.0, 0.2188], ["Ga", 0.1667, 0.3333, 0.2188], ["Ga", 0.3333, 0.6667, 0.2188], ["Ga", 0.3333, 0.1667, 0.2188], ["Ga", 0.5, 0.5, 0.2188], ["Ga", 0.6667, 0.8333, 0.2188], ["Ga", 0.5, 0.0, 0.2188], ["Ga", 0.6667, 0.3333, 0.2188], ["Ga", 0.8333, 0.6667, 0.2188], ["Ga", 0.8333, 0.1667, 0.2188], ["N", 0.1667, 0.6667, 0.2323], ["N", 0.3333, 1.0, 0.2323], ["N", 0.1667, 0.1667, 0.2323], ["N", 0.3333, 0.5, 0.2323], ["N", 0.5, 0.8333, 0.2323], ["N", 0.5, 0.3333, 0.2323], ["N", 0.6667, 0.6667, 0.2323], ["N", 0.8333, 1.0, 0.2323], ["N", 0.6667, 0.1667, 0.2323], ["N", 0.8333, 0.5, 0.2323], ["N", 0.0, 0.8333, 0.2323], ["N", 1.0, 0.3333, 0.2323], ["H", 0.3333, 1.0, 0.2537], ["H", 0.1667, 0.1667, 0.2537], ["H", 0.3333, 0.5, 0.2537], ["H", 0.5, 0.8333, 0.2537], ["H", 0.6667, 0.6667, 0.2537], ["H", 0.6667, 0.1667, 0.2537], ["H", 0.8333, 0.5, 0.2537], ["H", 0.0, 0.8333, 0.2537], ["H", 1.0, 0.3333, 0.2537], ["O", 0.6858, 0.0843, 0.8032], ["Hf", 0.5199, 0.5618, 0.7659], ["O", 0.0703, 0.2253, 0.6793], ["O", 0.1923, 0.3482, 0.6296], ["O", 0.5104, 0.4078, 0.7858], ["N", 0.3667, 0.5372, 0.8506], ["O", 0.6522, 0.957, 0.693], ["Hf", 0.8073, 0.3009, 0.9365], ["O", 0.0038, 0.4968, 0.6314], ["Hf", 0.6829, 0.8487, 0.7188], ["N", 0.6491, 0.7337, 0.793], ["N", 0.6955, 0.8557, 0.9616], ["Hf", 0.8442, 0.0048, 0.9394], ["O", 0.8403, 0.3928, 0.7485], ["N", 0.9808, 0.488, 0.9584], ["N", 0.1876, 0.5373, 0.7337], ["O", 0.6556, 0.3203, 0.9614], ["Hf", 0.3103, 0.8625, 0.9318], ["O", 0.0536, 0.2143, 0.8406], ["Hf", 0.3876, 0.9343, 0.8313], ["Sr", 0.7029, 0.1835, 0.7125], ["O", 0.2013, 0.4976, 0.6752], ["O", 0.9898, 0.6821, 0.6795], ["Hf", 0.6282, 0.9952, 0.8826], ["O", 0.5096, 0.0843, 0.8603], ["Hf", 0.7773, 0.7662, 0.884], ["Sr", 0.5134, 0.7023, 0.9324], ["O", 0.3309, 0.1751, 0.6292], ["Sr", 0.2097, 0.1677, 0.9342], ["O", 0.2748, 0.9963, 0.9091], ["O", 0.3649, 0.5608, 0.7888], ["Hf", 0.2535, 0.6121, 0.874], ["O", 0.3862, 0.4331, 0.7319], ["O", 0.6594, 0.627, 0.731], ["O", 0.7958, 0.4684, 0.916], ["O", 0.8597, 0.3678, 0.8194], ["O", 0.3887, 0.0533, 0.799], ["O", 0.2603, 0.8454, 0.7496], ["O", 0.6746, 0.7095, 0.8463], ["O", 0.4247, 0.8303, 0.9026], ["Sr", 0.2381, 0.7266, 0.6733], ["Hf", 0.6458, 0.9159, 0.7807], ["Hf", 0.8297, 0.4907, 0.6571], ["O", 0.8052, 0.6288, 0.96], ["O", 0.3554, 0.6779, 0.6306], ["O", 0.8718, 0.9827, 0.7961], ["Sr", 0.6395, 0.2844, 0.7853], ["O", 0.8882, 0.9052, 0.7299], ["Hf", 0.6162, 0.4496, 0.9361], ["O", 0.9445, 0.7787, 0.9063], ["O", 0.0051, 0.0125, 0.9614], ["O", 0.4948, 0.1564, 0.7426], ["O", 0.514, 0.5191, 0.627], ["O", 0.2981, 0.6598, 0.9579], ["Hf", 0.0288, 0.8397, 0.6523], ["Hf", 0.0682, 0.2732, 0.8808], ["O", 0.8021, 0.1453, 0.8611], ["O", 0.0263, 0.0054, 0.6309], ["Hf", 0.1467, 0.472, 0.9389], ["Hf", 0.5358, 0.4866, 0.7008], ["O", 0.1673, 0.3386, 0.962], ["Hf", 0.3175, 0.0379, 0.7603], ["O", 0.5025, 0.3363, 0.8584], ["O", 0.0384, 0.2513, 0.7336], ["O", 0.976, 0.3494, 0.9116], ["O", 0.1329, 0.8037, 0.9591], ["O", 0.5111, 0.8522, 0.8491], ["O", 0.4381, 0.8244, 0.7984], ["Hf", 0.9748, 0.0717, 0.7561], ["O", 0.5214, 0.6364, 0.6821], ["Sr", 0.7545, 0.3554, 0.8685], ["O", 0.695, 0.3606, 0.63], ["Sr", 0.8912, 0.6371, 0.7293], ["O", 0.6986, 0.4682, 0.6894], ["N", 0.7255, 0.8965, 0.9011], ["O", 0.8743, 0.1816, 0.629], ["Sr", 0.2559, 0.3127, 0.8087], ["N", 0.113, 0.5787, 0.7869], ["O", 0.1732, 0.8293, 0.6308], ["Hf", 0.0115, 0.5729, 0.8229], ["O", 0.8583, 0.6737, 0.6311], ["O", 0.0103, 0.2547, 0.7858], ["O", 0.4609, 0.2983, 0.9138], ["O", 0.9146, 0.68, 0.8042], ["O", 0.8342, 0.1646, 0.9612], ["Hf", 0.8803, 0.1901, 0.8209], ["O", 0.2099, 0.7432, 0.8447], ["Hf", 0.3758, 0.1457, 0.8775], ["Hf", 0.495, 0.6912, 0.8247], ["O", 0.6749, 0.1542, 0.9097], ["O", 0.9361, 0.6203, 0.8593], ["O", 0.1377, 0.69, 0.9065], ["O", 0.5179, 0.7743, 0.7473], ["O", 0.1624, 0.0893, 0.7636], ["Hf", 0.9647, 0.648, 0.9362], ["O", 0.243, 0.985, 0.8521], ["O", 0.9426, 0.8649, 0.8544], ["O", 0.0059, 0.1236, 0.9087], ["O", 0.077, 0.4683, 0.8583], ["N", 0.2626, 0.4752, 0.9035], ["Hf", 0.0059, 0.3292, 0.654], ["O", 0.444, 0.9737, 0.9608], ["O", 0.4988, 0.4905, 0.9614], ["O", 0.876, 0.3584, 0.6783], ["O", 0.1565, 0.9972, 0.6775], ["O", 0.2496, 0.2414, 0.8795], ["Hf", 0.2035, 0.3882, 0.7107], ["Hf", 0.0794, 0.8064, 0.8727], ["Hf", 0.835, 0.7949, 0.8162], ["O", 0.6111, 0.5816, 0.9024], ["Hf", 0.0186, 0.4086, 0.76], ["O", 0.3494, 0.3546, 0.6784], ["Hf", 0.1966, 0.168, 0.657], ["Hf", 0.4234, 0.44, 0.8801], ["O", 0.754, 0.0232, 0.747], ["Hf", 0.2915, 0.6891, 0.764], ["Hf", 0.3774, 0.5293, 0.6505]]}, "definitions": "The barrier for holes is the channel's valence edge less the insulator's, and that for electrons is the insulator's conduction edge less the channel's. By our own rule, the glass's valence edge passes over one filled level for every 20 anions, which in oxides usually puts it 0.2 to 0.7 eV under the highest, and with nitrogen can put it further. Its conduction edge passes over up to as many empty levels that are spread over fewer than ten atoms.", "run_times": ["r²SCAN and HSE06 on the channel's crystal (4 atoms): 11 s on 16 vCPUs (Intel Xeon).", "melt, quench and vibrations of the glass with PET-MAD, 6 runs (95 atoms): 1,537 to 1,838 s each on 4 vCPUs (AMD EPYC).", "r²SCAN relaxation of the glass in the DFT code, 6 runs (95 atoms): 210 to 334 s each on 16 vCPUs (AMD EPYC).", "levels of the glass in the DFT code, once with HSE06 and twice with dielectric-dependent PBE0, 6 runs (95 atoms): 499 to 830 s each on 16 vCPUs (AMD EPYC, Intel Xeon).", "melt and quench of the insulator on the channel with PET-MAD, 10 runs (285 atoms): 581 to 1,818 s each on 16 vCPUs (AMD EPYC, Intel Xeon).", "r²SCAN relaxation of the stack in the DFT code, 10 runs (375 atoms): 458 to 1,048 s each on 16 vCPUs (AMD EPYC)."]}